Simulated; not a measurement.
{"formula": "RaCoTeO6", "space_group": "C2", "property": "magnetic ground state among collinear orders", "method": {"name": "r²SCAN+U (U = 2.3 eV on Co)", "program": "dft", "known_error": "On oxides and halides with a U in our tests, it told rightly whether a magnet has a net moment or is an antiferromagnet in 158 of 184, missed measured ordered moments by 0.3 μB on average, and gave an order to 10 of 11 that really have none."}, "notes": ["The moments are spins alone, and a site's is that within a sphere whose radius is about 0.4 of its atom's shortest bond.", "A label such as O3 counts that element's sites, in the structure's order.", "The values with spin–orbit coupling rest on a further run, with no atom moved and the spins started along c. All the others leave it out.", "The crystal's structure is within 0.1 Å of space group P312.", "Nearly all the compounds of Ra from which the hull is built are copies of like elements' compounds, so a missing competing phase is likelier than usual.", "In our tests on oxides, the gap in r²SCAN with a U missed measured ones by 0.5 eV on average, and was about as often too wide as too narrow.", "With a U, an order of the d orbitals can distort a crystal far more than it really does."], "caution": "Some of these results are doubtful; see the notes after them.", "structure": {"cell": {"a": 5.101, "b": 8.762, "c": 6.015, "beta": 90.54}, "sites": [["Ra", "2a", 0, 0, 0], ["Co", "2b", 0, 0.6701, 0.5], ["Te", "2b", 0, 0.3329, 0.5], ["O", "4c", 0.1097, 0.5032, 0.6806], ["O", "4c", 0.1888, 0.8024, 0.6799], ["O", "4c", 0.1976, 0.1918, 0.681]], "relaxed_in": "r²SCAN+U (U = 2.3 eV on Co)", "starting_structure": "a guess, made by putting other elements into another crystal's structure, with its cell estimated from like compounds, by learned potentials and a fit to DFT's volumes"}, "values": {"magnetic_order": "antiferromagnetic", "kind_of_order_is_decided_in_this_method": true, "net_moment_μB_per_formula_unit": 0.0, "site_moments_μB": {"Co": [0.97, -0.97], "O3": [0.03, -0.03]}, "with_spin_orbit": {"sizes_of_spin_moments_μB": {"Co": 0.97}}, "without_it_on_the_same_k_points": {"sizes_of_spin_moments_μB": {"Co": 0.97}}, "list_of_orders": [{"order": "the ground state's order (spins opposed in all of the Co–Co pairs at 5.07 Å, none at 5.10 Å and all at 6.02 Å)", "energy_meV_per_magnetic_atom": -1.2}, {"order": "spins opposed in all of the Co–Co pairs at 5.07 Å, none at 5.10 Å and none at 6.02 Å", "energy_meV_per_magnetic_atom": -1.1}, {"order": "spins opposed in half of the Co–Co pairs at 5.07 Å, all at 5.10 Å and none at 6.02 Å", "energy_meV_per_magnetic_atom": -0.4}, {"order": "spins opposed in half of the Co–Co pairs at 5.07 Å, all at 5.10 Å and all at 6.02 Å", "energy_meV_per_magnetic_atom": -0.3}, {"order": "parallel spins", "energy_meV_per_magnetic_atom": 0}]}, "ground_state": {"method": "r²SCAN+U", "program": "dft", "energy_above_hull_meV_per_atom": 4}, "notes_on_the_results": {"notes": ["By their coarse meshes of k-points, the list's energies can be several meV off.", "The crystal's relaxation began in space group P312 with 9 atoms in the primitive cell, and didn't keep that symmetry.", "Spins are opposed in all of the Co–Co pairs at 5.07 Å and in none at 5.10 Å.", "This is the lowest state found from 11 collinear starts. The list's distances and energies, per Co, are from rougher runs with fewer k-points, on the structure relaxed from parallel spins. With the full k-points, and relaxed only where that promised a gain, this state lies 1.2 meV per Co below parallel spins. Relaxing this order promised next to no gain, so its structure is the one to which the parallel start relaxed. The list leaves out further states, from −0.1 up.", "The electrons with a U may settle in several states, and this is the lowest that a search found in this cell. The orbitals with a U have less symmetry than the starting structure, and the atoms were free to follow. A run that starts from free atoms' orbitals, with high parallel spins, ends instead in a metal with moments of 2.5 μB. Before DFT's relaxation, which may have begun from a structure that a learned potential had relaxed, that lies 78 meV per atom above the lowest state that a search of the orbitals finds."]}}